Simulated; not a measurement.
{"molecule": "Ni(PF3)4", "what": "The cross section and rate for the ionisation of tetrakis(trifluorophosphine)nickel by electrons, with its polarisability, in the gas", "formula": "F12NiP4", "ligands": {"PF3": "trifluorophosphine"}, "about": "Each species is calculated as one molecule in vacuum, in its lowest form found. Molecules are chosen to fill series, and some have never been made.", "series": ["The ions of M(PF3)4, in the gas", "The ions of Ni(CO)₄₋ₙ(PF3)ₙ, in the gas", "The ions of Ni(PF3)ₙ, in the gas"], "method": {"structure": "The lowest form found of the neutral, a singlet, from starts that the learned potential OrbMol-v2 proposed. It was relaxed in ωB97X-D3(BJ), in PySCF.", "cross_section": "The binary-encounter-Bethe (BEB) model of Kim and Rudd (Phys. Rev. A 50, 3954), a formula with no fitted constant, on the binding and kinetic energies of Hartree–Fock orbitals from PySCF 2.15.1. Those are in def2-TZVP. The level with the largest share (91%) of the orbital that ωB97X-D3(BJ)'s ion lacks is moved to ωB97M-V's vertical ionisation energy, as is any that lies above that, and the others keep Hartree–Fock's energies, which are often too deep. The rates depend strongly on those levels, so they're rougher than the peak. It's the total over all the ions that a collision gives, but leaves out excitation followed by autoionisation. Orbitals of like energies are listed together. Atoms beyond Ne have that basis uncontracted, and SBKJC core potentials, after Huo and Kim (Chem. Phys. Lett. 319, 576). Ionisation from those cores is left out.", "on_G₀W₀'s_levels": "The same sum, on ωB97X-D3(BJ)'s orbitals in that basis, with their binding energies from PySCF's G₀W₀ (density-fitted, by analytic continuation), and with no level moved. Each estimates a band of the photoelectron spectrum, without spin–orbit coupling, though beyond about 20 eV a real band often breaks up into satellites. Levels that DFT puts deeper than 40 eV only keep DFT's energies, and are marked so. A level's make-up is Löwdin's, in the free atoms' orbitals.", "dipole_and_polarisability": "ωB97M-V without its VV10 term, in PySCF, with all electrons in x2c-TZVPPall and diffuse functions. The polarisability is the electronic part alone, from the dipole in small static fields."}, "checks_against_measurements": ["On 1 measured peak cross section of a transition metal's compound, BEB on Hartree–Fock's levels is off by 0.30 Å² (2.0%), but that is too few to judge. BEB on G₀W₀'s levels is off by 9.7%.", "The rates, and the cross sections away from the peak, aren't checked.", "On 23 measured first photoelectron bands of transition metals' compounds (mostly closed shells), G₀W₀ is off by a mean of 0.25 eV (2.6%) and at most 0.7 eV, which passes the limit of 5% that was set beforehand. Their deeper levels aren't checked.", "On 16 measured polarisabilities (of hydrides, halides, three metallocenes and OsO4), ωB97M-V is off by a mean of 0.31 Å³ (3.6%), which passes the limit of 6% that was set beforehand, as do its trends. It had no case like this one, so this counts as unchecked."], "doubts": ["Some of these results are doubtful; see the notes after them."], "vertical_ionisation_energy_eV": {"ωB97M-V": 9.34, "PBE0-D3(BJ)": 9.29, "r²SCAN-D4": 9.45, "B2GP-PLYP-D3(BJ)": 11.21}, "Hartree–Fock_orbitals_[binding_eV,kinetic_eV,electrons]": [[11.2, 123.4, 6, "moved to the ionisation energy"], [13.5, 198.5, 4], [15.5, 118.2, 6], [16.8, 49.8, 2], [18.8, 90.2, 14], [19.1, 88.2, 10], [20.3, 81.8, 16], [21.5, 70.5, 6], [22.0, 61.2, 2], [22.2, 75.1, 16], [25.7, 62.9, 8], [45.1, 104.7, 16], [46.6, 92.6, 8], [86.8, 125.8, 6], [132.7, 66.3, 2], [717.3, 1013.4, 24]], "BEB_cross_section_Å²": {"10 eV": 0.109, "12 eV": 0.466, "15 eV": 1.02, "20 eV": 2.4, "30 eV": 8.4, "50 eV": 16.2, "70 eV": 19.8, "100 eV": 21.8, "200 eV": 20.8, "500 eV": 14.2, "1000 eV": 9.19}, "its_peak": {"eV": 124, "Å²": 22.1}, "BEB_rate_coefficient_for_Maxwellian_electrons_m³_per_s": {"kT = 2 eV": {"value": 2.2e-16, "with_the_methods'_highest_and_lowest_ionisation_energies": [7.8e-17, 2.2e-16]}, "kT = 3 eV": {"value": 1.6e-15, "with_the_methods'_highest_and_lowest_ionisation_energies": [8.9e-16, 1.7e-15]}, "kT = 5 eV": {"value": 1.2e-14, "with_the_methods'_highest_and_lowest_ionisation_energies": [9e-15, 1.2e-14]}, "kT = 10 eV": {"value": 8.5e-14, "with_the_methods'_highest_and_lowest_ionisation_energies": [7.5e-14, 8.5e-14]}}, "on_G₀W₀'s_levels": {"G₀W₀_levels_[binding_eV,kinetic_eV,electrons,make-up]": [[9.4, 136.5, 6, "46% Ni 3d, 20% P 3p"], [10.4, 200.3, 4, "89% Ni 3d"], [13.1, 116.1, 6, "41% Ni 3d, 28% F 2p"], [15.1, 62.2, 2, "60% F 2p"], [16.1, 93.0, 8, "100% F 2p"], [16.5, 89.4, 16, "97% F 2p"], [17.7, 81.9, 16, "98% F 2p"], [18.8, 66.6, 6, "76% F 2p"], [19.5, 61.6, 2, "69% F 2p, 21% P 3p"], [19.7, 74.8, 16, "82% F 2p"], [22.8, 64.6, 6, "59% F 2p, 24% P 3s"], [22.9, 56.4, 2, "49% F 2p, 27% P 3s"], [38.5, 105.4, 16, "88% F 2s"], [40.0, 90.1, 8, "75% F 2s"], [75.0, 125.7, 6, "99% Ni 3p", "DFT's"], [115.9, 66.1, 2, "97% Ni 3s", "DFT's"], [675.4, 1012.8, 24, "100% F 1s", "DFT's"]], "BEB_cross_section_Å²": {"10 eV": 0.0854, "12 eV": 0.502, "15 eV": 1.3, "20 eV": 4.14, "30 eV": 12.0, "50 eV": 20.9, "70 eV": 24.8, "100 eV": 26.7, "200 eV": 24.8, "500 eV": 16.7, "1000 eV": 10.7}, "its_peak": {"eV": 115, "Å²": 26.9}, "BEB_rate_coefficient_for_Maxwellian_electrons_m³_per_s": {"kT = 2 eV": 2.6e-16, "kT = 3 eV": 2.2e-15, "kT = 5 eV": 1.7e-14, "kT = 10 eV": 1.2e-13}, "agreement": "Its first level, at 9.41 eV, is within 1% of ωB97M-V's vertical ionisation energy without its spin–orbit shift. Its peak is 21% above that on Hartree–Fock's levels, and its rate at kT = 3 eV is 36% above theirs."}, "in_ωB97M-V": {"dipole_moment_D": 0.01, "mean_polarisability_Å³": 18.1}, "atoms_in_ωB97X-D3(BJ)_Å": "Ni 0.000 0.000 0.000; F 2.403 -1.346 -1.554; P 0.966 -1.570 -0.981; F 1.244 -2.903 -0.210; F 0.313 -2.190 -2.259; F 1.418 -0.375 2.801; P 1.150 0.622 1.627; F 2.625 1.086 1.392; F 0.671 1.842 2.479; F -1.162 1.433 -2.572; P -0.250 1.603 -1.313; F -0.867 2.935 -0.773; F 1.000 2.214 -2.029; F -1.968 -1.483 1.986; P -1.871 -0.633 0.676; F -2.753 -1.543 -0.241; F -2.956 0.437 1.029", "notes_on_the_results": {"doubts": ["The double hybrid lies 1.76 eV outside the other functionals' range for the vertical ionisation energy. Either side may be wrong, as where one determinant describes a species badly."]}, "run_times": ["ωB97X-D3(BJ) relaxations of a neutral species, with its vibrations, and its single points in four functionals and with spin–orbit coupling, and its ions at that structure, its Hartree–Fock orbitals and its dipole in small fields, in PySCF (17 atoms): 5,979 s on 16 vCPUs (AMD EPYC).", "ωB97X-D3(BJ) single points of a neutral and its cation, with the neutral's Hartree–Fock orbitals and G0W0 levels, in PySCF (17 atoms): 1,336 s on 32 vCPUs (Intel Xeon)."]}